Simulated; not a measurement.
{"formula": "C18H30F2O2P2", "space_group": "P-1", "property": "orbital make-up of the electronic states", "method": {"name": "r²SCAN+rVV10, with Löwdin's projections of the states", "program": "our DFT code", "known_error": "In our tests on 61 crystals, our DFT code and VASP agreed within 0.05 eV on a centre and 1 point on a share nine times in ten, but another choice of orbitals often changes a share by 10 to 60% of itself, and typically moves a centre by 0.1 eV, or by 0.3 for an early metal's d and 0.7 for a metal's p."}, "notes": ["Our DFT code projects the states on free atoms' orbitals, made orthogonal by Löwdin's method, and our own script averages over energy, so counts and shares are approximate.", "A shell's centre is the mean energy of the middle 80% of its filled states, over all its element's atoms, and its marks are the means around their 10% and 90% points. Its count includes its share of the bonds, so a formally empty shell has one too.", "What a shell has below the lowest energy that is counted, as in the 2s bands of N, O and F, is left out, so its count can be short.", "Energies are from the valence-band top, and states are counted down to −12 eV. A shell may have gaps between its marks, so its centre is a mean and needn't be a level. Weight in a distant band can pull a mark far out, and the centre too.", "The shares of the highest filled and the lowest empty state are means over any states that are degenerate with them. Those within 0.3 eV can differ, since a flatter band nearby can outweigh that state.", "The rest of the states lies in shells that aren't named, such as most elements' outer s, or in no orbital, as between the atoms.", "The remaining notes are on the crystal's structure and ground state.", "In a crystal of molecules, the gap in r²SCAN+rVV10 was typically 35 to 45% narrower than by G₀W₀ in our tests."], "values": {"filled_shells": {"C 2p": {"electrons_per_atom": 2.9, "centre_eV": -4.95, "lower_mark_eV": -8.7, "upper_mark_eV": -2.2}, "H 1s": {"electrons_per_atom": 0.6, "centre_eV": -4.96, "lower_mark_eV": -9.3, "upper_mark_eV": -2.8}, "P 3p": {"electrons_per_atom": 2.8, "centre_eV": -2.6, "lower_mark_eV": -7.7, "upper_mark_eV": -0.3}, "O 2p": {"electrons_per_atom": 4.6, "centre_eV": -5.29, "lower_mark_eV": -9.6, "upper_mark_eV": -1.7}, "F 2p": {"electrons_per_atom": 5.2, "centre_eV": -6.37, "lower_mark_eV": -9.5, "upper_mark_eV": -3.6}}, "shares_within_0.3_eV_of_the_valence_band_top_percent": {"C 2p": 53, "O 2p": 26, "P 3p": 11, "F 2p": 4, "H 1s": 1, "the rest": 4}, "shares_within_0.3_eV_of_the_conduction_band_bottom_percent": {"C 2p": 75, "P 3p": 6, "H 1s": 2, "F 2p": 2, "O 2p": 2, "the rest": 12}, "shares_of_the_highest_filled_state_percent": {"C 2p": 51, "O 2p": 24, "P 3p": 15, "F 2p": 3, "H 1s": 2, "the rest": 5}, "shares_of_the_lowest_empty_state_percent": {"C 2p": 74, "P 3p": 7, "H 1s": 2, "F 2p": 2, "O 2p": 2, "the rest": 13}}, "structure": {"cell": {"a": 6.894, "b": 8.372, "c": 8.492, "alpha": 95.32, "beta": 101.61, "gamma": 105.68}, "sites": [["C", "2i", 0.0457, 0.457, 0.2804], ["C", "2i", 0.0584, 0.0789, 0.6624], ["C", "2i", 0.0849, 0.0831, 0.3784], ["C", "2i", 0.1381, 0.156, 0.5411], ["C", "2i", 0.24, 0.4086, 0.2657], ["C", "2i", 0.3344, 0.488, 0.1331], ["C", "2i", 0.3907, 0.9485, 0.1759], ["C", "2i", 0.4285, 0.1365, 0.2248], ["C", "2i", 0.419, 0.797, 0.6105], ["H", "2i", 0.0145, 0.5905, 0.6183], ["H", "2i", 0.077, 0.5921, 0.831], ["H", "2i", 0.0797, 0.5938, 0.2999], ["H", "2i", 0.0718, 0.0981, 0.8928], ["H", "2i", 0.2315, 0.4384, 0.0126], ["H", "2i", 0.2883, 0.9017, 0.0545], ["H", "2i", 0.2771, 0.8322, 0.6097], ["H", "2i", 0.3549, 0.4501, 0.3815], ["H", "2i", 0.319, 0.8772, 0.2616], ["H", "2i", 0.3623, 0.6237, 0.1555], ["H", "2i", 0.3762, 0.6605, 0.5815], ["H", "2i", 0.4834, 0.4668, 0.1322], ["H", "2i", 0.4904, 0.2019, 0.1312], ["H", "2i", 0.4849, 0.8508, 0.5138], ["H", "2i", 0.4626, 0.0786, 0.8238], ["P", "2i", 0.1737, 0.1779, 0.2096], ["O", "2i", 0.1278, 0.1662, 0.8152], ["F", "2i", 0.2757, 0.3105, 0.5893]], "relaxed_in": "r²SCAN+rVV10", "starting_structure": "a measured one from the Crystallography Open Database"}, "ground_state": {"method": "r²SCAN+rVV10", "program": "our DFT code", "energy_above_hull_meV_per_atom": 159, "magnetic_order": "none"}, "notes_on_the_results": {"notes": ["The remaining notes are on the crystal's structure and ground state.", "Its volume ends 8% smaller than in the measured structure from which it began. The calculation leaves out thermal and zero-point expansion."]}, "run_times": {"this_property": ["Our DFT code, r²SCAN+rVV10 single point with density of states (54 atoms, 48 k-points, 441-point k-mesh for the density of states): 89 s on 16 vCPUs (AMD EPYC)."]}}